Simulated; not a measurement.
{"formula": "HfSnF6", "space_group": "Fm-3m", "property": "relaxed structure and formation energy", "method": {"name": "r²SCAN", "program": "dft", "known_error": "On oxides and halides in our tests, it missed measured formation enthalpies by 0.07 eV per atom and volumes by 1% on average. Its competing phases and elements may have used any of our builds. Put on one zero, their energies agreed within 0.13 meV per atom in nine of ten, but about one magnetic run in fifty ended in another state."}, "notes": ["A learned potential took the relaxation's first steps, and DFT finished it. No distortion of lower symmetry was looked for, except any that an order of spins or orbitals brings, so the crystal may be unstable against one.", "The values with spin–orbit coupling rest on a further run, with no atom moved. All the others leave it out.", "The hull is built from a list of measured and predicted phases of these elements, in the same method. Most of those were relaxed by a learned potential and then loosely by DFT, which in a few left the potential's cell as it was.", "In our tests the cohesive energies of 22 transition metals missed by 0.4 eV per atom on average, and a compound carries its elements' errors in proportion.", "The formation energy is relative to hcp Hf, grey Sn and F₂ molecules.", "The gap of a halide in r²SCAN is typically 25 to 35% too narrow, by our tests.", "With spin–orbit coupling a gap in r²SCAN is usually too narrow, so it needn't be nearer the real one than the gap without."], "structure": {"cell": {"a": 8.804}, "sites": [["Hf", "4a", 0, 0, 0], ["Sn", "4b", 0.5, 0.5, 0.5], ["F", "24e", 0.2277, 0, 0]], "relaxed_in": "r²SCAN", "before_relaxation": {"source": "a calculated one, made by putting other elements into a structure from the Materials Project or the Crystallography Open Database and relaxing it with the learned potential PET-OMat", "space_group": "Fm-3m", "cell": {"a": 8.863}, "sites": [["Hf", "4a", 0, 0, 0], ["Sn", "4b", 0.5, 0.5, 0.5], ["F", "24e", 0.2268, 0, 0]]}}, "values": {"formation_energy_eV_per_atom": -3.376, "energy_above_hull_meV_per_atom": 75, "cohesive_energy_eV_per_atom": 5.24, "band_gap_eV": 4.93, "gap_is_direct": true, "least_direct_gap_eV": 4.93, "density_g_per_cm3": 4.0, "volume_Å3_per_atom": 21.33, "magnetic_order": "none", "formation_energy_with_spin_orbit_eV_per_atom": -3.369, "band_gap_with_spin_orbit_eV": 4.81, "least_direct_gap_with_spin_orbit_eV": 4.81, "dimensions_of_bonding": 3, "is_polar": false, "nearest_neighbours_Å": {"Hf–F": 2.0, "Sn–F": 2.4}, "neighbours": {"Hf": "6 F at 2.00 Å [HfF₆ octahedron]", "Sn": "6 F at 2.40 Å [SnF₆ octahedron]", "F": "1 Hf at 2.00 Å and 1 Sn at 2.40 Å (Hf–F–Sn 180°)"}, "lowest_mixture_of_other_formulas": [{"formula": "HfF4", "space_group": "P4_2/m", "share_of_atoms": 0.625, "formation_energy_eV_per_atom": -4.076, "structure_is_by_analogy": true}, {"formula": "SnF2", "space_group": "Pbcn", "share_of_atoms": 0.375, "formation_energy_eV_per_atom": -2.406, "structure_is_from": "our own calculations"}], "energy_above_that_mixture_meV_per_atom": 73}, "notes_on_the_results": {"notes": ["Through its 6 F, Hf shares corners with 6 Sn. Through its 6 F, Sn shares corners with 6 Hf.", "The crystal lies 75 meV per atom above another structure of this formula, one built by analogy with a form of ZrSnF₆, in space group P2/c. That structure has a formation energy of −3.451 eV per atom and 13.9 Å³ per atom, and is listed with 16 atoms in its primitive cell. On its own mesh of k-points, that structure's gap is 4.4 eV in r²SCAN.", "The HfF₄ in the mixture lies 6 meV per atom below a measured form, which is in space group C2/c (COD 1539700).", "The SnF₂ in the mixture lies 4 meV per atom below a measured form, which is in space group C2/c (COD 1523455).", "The relaxed crystal is itself among the listed phases, one from OQMD.", "No moments survive from a start with parallel spins.", "The band gap is direct, at L."]}, "run_times": {"relaxation_and_ground_state": ["The learned potential PET-MAD, first guess at the structure, which DFT may not use (8 atoms): 15 s on 4 vCPUs (AMD EPYC).", "r²SCAN single point, 3 runs (8 atoms): from 5 s (4×4×4 k-mesh) to 7 s (4×4×4 k-mesh, spin-polarised) on 4 vCPUs, summing to 18 s.", "r²SCAN relaxation (8 atoms, 4×4×4 k-mesh, 6 steps): 9 s on 4 vCPUs (Intel Xeon).", "r²SCAN single point with band energies, 2 runs (8 atoms, 4×4×4 k-mesh): 6 s (bands at 12 k-points) and 8 s (bands at 32 k-points) on 4 vCPUs (AMD EPYC).", "r²SCAN+SOC single point with band energies (8 atoms, 4×4×4 k-mesh, bands at 7 k-points): 9 s on 4 vCPUs (AMD EPYC).", "r²SCAN+SOC single point with band energies (8 atoms, 4×4×4 k-mesh, with a search for the band edges over many further k-points): 4 s on 16 vCPUs (AMD EPYC).", "Together these used 5.4 vCPU-minutes."]}}